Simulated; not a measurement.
{"title": "The residual resistivity of RuSi (CsCl type) with vacancies on sites of Ru, 6.1 for each 100 of all its sites, which is 12% of its Ru sites", "composition, at.%": {"Si": 53.3, "Ru": 46.7}, "the perfect crystal": "RuSi (CsCl type), Pm-3m (221)", "series": ["The residual resistivity of RuSi (CsCl type) with vacancies on sites of Ru", "The residual resistivity of RuSi (CsCl type) with defects, about 6 for each 100 of all the crystal's sites", "The residual resistivity of silicides with vacancies on sites of the other element, about 6 for each 100 of all the crystal's sites"], "method": "The Kubo–Greenwood formula, summed by our own script on the levels and velocities of plane-wave PAW DFT in VASP 6.6.1, in r²SCAN, PBEsol and LDA, all on structures that PBEsol relaxed at 400 eV on 2×2×2 k-points. Each method has one self-consistent run on each cell, on 8 other inequivalent k-points, at 400 eV, with a Gaussian smearing of 0.1 eV and the PBE PAW datasets Si and Ru. The runs have no spin, and no moments were tried. A periodic cell conducts perfectly by itself, so each one's conductivity, as a mean over directions, was summed with an added scattering rate η of 0.1 to 0.5 eV (a Lorentzian's half width), and fitted to 1/(ρ + aη) + cη. The result is the cells' mean ρ, and the extrapolation is our own. The atoms are at rest, so it leaves out phonons, as well as grain boundaries, surfaces, spin–orbit coupling and localisation beyond the cell.", "structures found by": "Three supercells of different shapes each had 106 Si and 106 Ru sites. In each, 13 random Ru atoms were taken out. Each cell was shaken and relaxed on the learned potential PET-MAD, and PBEsol then relaxed its atoms and its cell. The disorder is frozen in, and wasn't annealed. We didn't calculate whether the crystal would hold so much, or would hold it in this form, so a real film may instead have other defects, clusters or a second phase.", "our tests": "We compared about 680 of our results with about 3 defects for each 100 sites, in PBEsol, with the dilute limit by another method and program, which they needn't match exactly. In hosts with ample carriers, about 530 defects with no spin gave a median of 0.99 times that limit, with four fifths between 0.78 and 1.22 times, and all between 0.3 and 2.5. Another 70 weak scatterers, whose limit is under 5 µΩ·cm, gave 0.8 to 2.3 times, and 34 that were run with spin 0.2 to 1.9. In semimetals and other hosts with few carriers, 46 gave 0.1 to 3.3 times. That leaves out the cases that we call unresolved and ten whose guests lay in another place, and no larger amount was compared. The functionals share these errors, so their spread is no bound on them.", "lab check": "This method narrowly passed its lab check on crystals. r²SCAN (or PBEsol, for three with moments) was off by a factor of 1.32 on average, where our limit for passing is 1.35, against the measured residual resistivities of 21 crystals with 2 to 26% of vacancies or solutes. It gave 0.6 to 1.3 times the measured value, but 3.5 times for one nitride whose perfect crystal is unstable. It put in the right order all ten pairs that differ only in amount, and whose measured values differ by over 20%. None had interstitials or exchanged atoms, and none was of NiAl, TiN, Ru, Mo, Rh or Ir.", "doubts": ["Some of these results are doubtful; see the notes after them."], "results": {"r²SCAN": {"the residual resistivity, in µΩ·cm": 41.5, "the same from each cell alone, µΩ·cm": [31.7, 55.9, 37.0], "the same from η of 0.2 to 0.6 eV, µΩ·cm": 49.7, "the same for the perfect crystal, which should give zero, µΩ·cm": 2.0, "states at the Fermi level, per eV and atom": 0.21, "the perfect crystal's states there": 0.12}, "PBEsol": {"the residual resistivity, in µΩ·cm": 40.0, "the same from each cell alone, µΩ·cm": [41.0, 39.0, 40.0], "the same from η of 0.2 to 0.6 eV, µΩ·cm": 46.3, "the same for the perfect crystal, which should give zero, µΩ·cm": 1.7, "states at the Fermi level, per eV and atom": 0.23, "the perfect crystal's states there": 0.14}, "LDA": {"the residual resistivity, in µΩ·cm": 38.9, "the same from each cell alone, µΩ·cm": [36.8, 35.7, 44.3], "the same from η of 0.2 to 0.6 eV, µΩ·cm": 44.3, "the same for the perfect crystal, which should give zero, µΩ·cm": 1.7, "states at the Fermi level, per eV and atom": 0.24, "the perfect crystal's states there": 0.14}}, "the methods' range, as % of their mean": 6, "the resistivity over the number of defects for each 100 of all the sites, µΩ·cm": {"r²SCAN": 6.8, "PBEsol": 6.5, "LDA": 6.3}, "each element's rough share of the states at the Fermi level within the atoms' spheres, in r²SCAN, %": {"Si": 17, "Ru": 83}, "the relaxed cells, in PBEsol": {"density, g/cm³": 8.02, "the perfect crystal's density, g/cm³": 8.67, "swelling over the perfect crystal with as many sites, % by volume (unsure by 0.5 points or more)": -2.3, "the largest principal strain of any cell against the perfect crystal, at equal volumes, % (unsure by up to 2 points)": 0.3, "rms move of the atoms from their sites, Å": 0.09, "shortest and typical distance from an atom of the first element to the nearest of the second, Å": {"Ru–Ru": [2.81, 2.88], "Ru–Si": [2.39, 2.47], "Si–Si": [2.43, 2.78]}}, "the first cell": {"vectors, Å": [[-0.019, -11.573, 5.786], [2.882, -5.771, -11.551], [14.475, 2.915, 2.89]], "atoms, Å": [["Si", 4.33, -10.14, -7.26], ["Si", 4.36, -15.81, -4.36], ["Si", 4.37, -13.07, -4.39], ["Si", 4.35, -13.04, -1.38], ["Si", 4.32, -10.13, -4.32], ["Si", 4.24, -10.04, -1.35], ["Si", 4.36, -10.06, 1.46], ["Si", 4.34, -10.01, 4.31], ["Si", 4.4, -7.17, -7.17], ["Si", 4.39, -7.18, -4.38], ["Si", 4.35, -7.22, -1.45], ["Si", 4.49, -7.36, 1.56], ["Si", 4.32, -7.37, 4.32], ["Si", 4.31, -4.34, -7.22], ["Si", 4.33, -4.32, -4.31], ["Si", 4.24, -4.4, -1.35], ["Si", 4.24, -4.42, 1.37], ["Si", 7.19, -10.12, -7.26], ["Si", 4.34, -13.05, 1.42], ["Si", 4.32, -1.39, -1.46], ["Si", 4.34, -1.41, 1.44], ["Si", 7.14, -15.8, -4.41], ["Si", 7.23, -12.97, -4.31], ["Si", 7.25, -12.93, -1.48], ["Si", 7.3, -10.21, -4.25], ["Si", 7.29, -10.19, -1.51], ["Si", 7.18, -10.06, 1.58], ["Si", 7.2, -10.08, 4.23], ["Si", 7.15, -7.17, -7.17], ["Si", 7.13, -7.16, -4.4], ["Si", 7.23, -7.23, -1.44], ["Si", 7.18, -7.3, 1.52], ["Si", 7.16, -7.3, 4.27], ["Si", 10.03, -12.91, -4.25], ["Si", 7.21, -4.34, -7.2], ["Si", 7.38, -4.18, -4.17], ["Si", 7.28, -4.27, -1.48], ["Si", 7.21, -4.33, 1.45], ["Si", 10.11, -10.1, -7.2], ["Si", 7.01, -13.15, 1.28], ["Si", 7.23, -1.43, -1.46], ["Si", 7.21, -1.42, 1.43], ["Si", 10.08, -7.2, -7.23], ["Si", 7.23, -10.12, 7.22], ["Si", 10.03, -12.9, -1.48], ["Si", 10.02, -10.19, -4.26], ["Si", 10.04, -10.17, -1.47], ["Si", 10.09, -10.15, 1.51], ["Si", 10.07, -10.16, 4.32], ["Si", 10.12, -7.21, -4.34], ["Si", 10.13, -7.24, -1.41], ["Si", 10.13, -7.21, 1.44], ["Si", 10.13, -7.21, 4.37], ["Si", 13.08, -13.08, -4.25], ["Si", 10.12, -4.31, -7.22], ["Si", 10.07, -4.24, -4.27], ["Si", 10.08, -4.28, -1.48], ["Si", 10.13, -4.33, 1.46], ["Si", 10.13, -4.33, 4.33], ["Si", 10.13, -1.43, -4.32], ["Si", 10.14, -1.41, -1.44], ["Si", 10.14, -1.42, 1.43], ["Si", 13.0, -7.21, -7.2], ["Si", 10.22, 1.56, 1.51], ["Si", 13.06, -13.05, -1.5], ["Si", 13.0, -10.1, -4.35], ["Si", 13.0, -10.1, -1.42], ["Si", 13.09, -10.03, 1.53], ["Si", 13.11, -10.01, 4.29], ["Si", 13.01, -7.2, -4.34], ["Si", 13.01, -7.21, -1.44], ["Si", 13.09, -7.3, 1.54], ["Si", 13.16, -7.21, 4.35], ["Si", 13.02, -7.22, 7.23], ["Si", 13.09, -4.22, -7.31], ["Si", 13.0, -4.32, -4.35], ["Si", 13.03, -4.32, -1.43], ["Si", 12.99, -4.31, 1.43], ["Si", 13.07, -4.4, 4.42], ["Si", 16.0, -10.17, -4.42], ["Si", 13.02, -1.41, -4.35], ["Si", 13.02, -1.41, -1.4], ["Si", 13.12, -1.33, 1.54], ["Si", 13.12, -1.34, 4.25], ["Si", 13.02, 1.49, 1.58], ["Si", 15.92, -4.3, -7.35], ["Si", 15.8, -13.07, -1.51], ["Si", 15.91, -10.08, -1.41], ["Si", 15.84, -10.02, 1.53], ["Si", 1.37, -12.92, 1.41], ["Si", 15.9, -7.21, -4.33], ["Si", 15.93, -7.21, -1.43], ["Si", 1.43, -10.13, -1.31], ["Si", 1.34, -10.12, 1.37], ["Si", 1.43, -9.99, 4.31], ["Si", 15.92, -4.32, -4.35], ["Si", 15.9, -4.32, -1.43], ["Si", 1.46, -7.22, -1.42], ["Si", 1.28, -7.37, 1.56], ["Si", 4.31, -13.13, -7.21], ["Si", 15.93, -1.41, -4.35], ["Si", 1.44, -4.32, -4.29], ["Si", 1.41, -4.3, -1.31], ["Si", 1.45, -4.34, 1.32], ["Si", 1.38, -1.49, -1.38], ["Si", 4.23, -7.28, -10.18], ["Ru", 0.0, -5.8, 2.88], ["Ru", 2.9, -17.29, -5.75], ["Ru", 2.83, -14.43, -5.73], ["Ru", 2.87, -14.44, -2.85], ["Ru", 2.89, -11.56, -5.78], ["Ru", 2.89, -11.55, -2.87], ["Ru", 2.88, -11.59, 0.02], ["Ru", 2.88, -11.52, 2.9], ["Ru", 2.87, -8.66, -8.69], ["Ru", 2.89, -8.67, -5.76], ["Ru", 2.88, -8.65, -2.82], ["Ru", 2.87, -8.67, 2.79], ["Ru", 2.89, -5.77, -8.66], ["Ru", 2.91, -5.79, -5.76], ["Ru", 2.88, -5.77, -2.83], ["Ru", 2.87, -5.82, 2.79], ["Ru", 2.93, -2.93, -5.75], ["Ru", 2.89, -2.87, -2.87], ["Ru", 2.91, -2.83, 0.01], ["Ru", 2.91, 0.1, -0.01], ["Ru", 5.76, -14.46, -2.8], ["Ru", 5.77, -11.64, -5.82], ["Ru", 5.77, -11.57, -2.9], ["Ru", 5.77, -11.54, -0.01], ["Ru", 5.8, -11.59, 2.87], ["Ru", 5.75, -8.67, -8.68], ["Ru", 5.77, -8.7, -5.79], ["Ru", 5.77, -8.67, -2.9], ["Ru", 5.79, -8.66, -0.02], ["Ru", 5.81, -8.67, 5.8], ["Ru", 5.76, -5.76, -8.63], ["Ru", 5.77, -5.75, -2.94], ["Ru", 5.75, -5.78, -0.02], ["Ru", 5.76, -5.8, 2.88], ["Ru", 5.79, -2.89, -2.9], ["Ru", 5.78, -2.88, -0.01], ["Ru", 5.76, -2.89, 2.88], ["Ru", 5.8, 0.03, -0.02], ["Ru", 8.63, -14.42, -2.85], ["Ru", 8.64, -11.56, -5.79], ["Ru", 8.63, -11.58, 0.12], ["Ru", 8.65, -8.64, -5.77], ["Ru", 8.66, -8.68, -2.88], ["Ru", 8.67, -8.7, 0.03], ["Ru", 8.7, -8.64, 2.9], ["Ru", 8.69, -8.68, 5.79], ["Ru", 8.64, -5.74, -8.67], ["Ru", 8.6, -5.74, -5.76], ["Ru", 8.67, -5.77, -2.88], ["Ru", 8.66, -5.78, 0.01], ["Ru", 8.67, -5.76, 2.9], ["Ru", 8.65, -2.87, -5.75], ["Ru", 8.68, -2.88, -0.03], ["Ru", 8.67, -2.87, 2.88], ["Ru", 8.68, 0.0, -0.07], ["Ru", 11.53, -14.43, -2.87], ["Ru", 11.55, -11.56, -5.75], ["Ru", 11.53, -11.54, -2.87], ["Ru", 11.55, -11.55, 0.02], ["Ru", 11.55, -11.55, 2.91], ["Ru", 11.55, -8.65, -5.77], ["Ru", 11.56, -8.65, -2.89], ["Ru", 11.56, -8.67, 0.01], ["Ru", 11.6, -8.66, 2.91], ["Ru", 11.6, -8.67, 5.81], ["Ru", 11.55, -5.75, -8.68], ["Ru", 11.54, -5.75, -5.78], ["Ru", 11.56, -5.75, -2.89], ["Ru", 11.57, -5.77, 0.0], ["Ru", 11.57, -5.78, 2.9], ["Ru", 11.59, -5.79, 5.79], ["Ru", 11.55, -2.86, -5.78], ["Ru", 11.53, -2.85, -2.88], ["Ru", 11.57, -2.87, 0.0], ["Ru", 11.57, -2.88, 2.9], ["Ru", 11.58, 0.03, 0.01], ["Ru", 11.55, 0.01, 2.89], ["Ru", 14.43, -11.54, -2.88], ["Ru", 14.45, -11.54, 0.01], ["Ru", 14.47, -11.55, 2.91], ["Ru", 14.46, -8.65, -5.77], ["Ru", 14.47, -8.65, -2.88], ["Ru", 14.47, -8.64, 0.03], ["Ru", 14.48, -8.64, 5.83], ["Ru", 14.45, -5.75, -5.79], ["Ru", 14.46, -5.75, -2.9], ["Ru", 14.47, -5.77, -0.01], ["Ru", 14.44, -5.72, 2.85], ["Ru", 14.47, -2.87, -5.79], ["Ru", 14.46, -2.86, -2.88], ["Ru", 14.48, -2.86, 0.02], ["Ru", 14.48, -2.89, 2.9], ["Ru", 14.47, 0.03, 0.05]]}, "notes_on_the_results": {"doubts": ["In r²SCAN the cells differ so much that the value is over 15% unsure."]}, "run_times": ["relaxations with the learned potential PET-MAD, and not DFT, 4 runs (199 to 212 atoms): 29 to 43 s each on 4 vCPUs (AMD EPYC, Intel Xeon).", "PBEsol relaxation, in VASP, 4 runs (199 to 212 atoms): 320 to 2,385 s each on 32 vCPUs (AMD EPYC).", "r²SCAN single point with optical matrix elements, in VASP, 6 runs (199 to 212 atoms): 1,064 to 2,111 s each on 32 vCPUs (AMD EPYC, Intel Xeon).", "PBEsol single point with optical matrix elements, in VASP, 6 runs (199 to 212 atoms): 849 to 1,522 s each on 32 vCPUs (AMD EPYC).", "LDA single point with optical matrix elements, in VASP, 6 runs (199 to 212 atoms): 882 to 1,629 s each on 32 vCPUs (AMD EPYC, Intel Xeon)."]}